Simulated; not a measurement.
{"formula": "Na2CeBiSe4", "space_group": "P2/m", "property": "Bader charges", "method": {"name": "r²SCAN+rVV10, with Bader's analysis of the density", "program": "our DFT code", "known_error": "In our tests on over 100 crystals, our DFT code's and VASP's mean charges of an element differed by 0.01 e in the median, and by about 0.3 e at most, in perchlorates, where our DFT code's match a calculation with all the electrons."}, "notes": ["Sites are numbered by element in the order of the structure's list, and are given only where an element's atoms differ by 0.05 e or more.", "A Bader charge is not an oxidation state: in a salt it's usually smaller, and in an alloy it also counts how the atoms share the space.", "Our own script averages the atoms' charges, and gives any maximum of the density on a bond between two like atoms of a non-metal or metalloid to those atoms.", "The values leave out spin–orbit coupling.", "The remaining notes are on the crystal's structure and ground state.", "r²SCAN leaves the 4f electron of trivalent Ce at the Fermi level, which can make an insulator a metal. A partly filled 4f shell has several states in r²SCAN, and a calculation can end in one that is up to 0.1 eV per atom above the lowest.", "The ground state's two gaps alone don't show whether spin–orbit coupling has inverted the bands.", "Beside the open 4f shell of trivalent Ce, Eu or Yb, the gap in r²SCAN+rVV10 usually opens at the 4f levels, and was 4 to 8 times too narrow in our tests on five oxides.", "With spin–orbit coupling a gap in r²SCAN+rVV10 is usually too narrow, unless the bands are inverted, so it needn't be nearer the real one than the gap without.", "r²SCAN+rVV10 can choose the wrong magnetic order, or give one to a crystal that really has none."], "caution": "The crystal's structure or ground state is in some doubt; see the notes after the results.", "structure": {"cell": {"a": 7.344, "b": 4.243, "c": 7.329, "beta": 109.53}, "sites": [["Na", "1a", 0, 0, 0], ["Na", "1e", 0.5, 0.5, 0], ["Ce", "1f", 0, 0.5, 0.5], ["Bi", "1g", 0.5, 0, 0.5], ["Se", "2m", 0.2497, 0, 0.7412], ["Se", "2n", 0.2552, 0.5, 0.258]], "relaxed_in": "r²SCAN+rVV10", "starting_structure": "a calculated one from the Alexandria database"}, "values": {"mean_charges_e": {"Na": 0.86, "Ce": 1.8, "Bi": 1.19, "Se": -1.18}, "charges_of_unlike_sites_e": {"Se1": -1.23, "Se2": -1.13}, "mean_basin_volumes_Å3": {"Na": 9.7, "Ce": 21.1, "Bi": 23.6, "Se": 37.8}}, "ground_state": {"method": "r²SCAN+rVV10", "program": "our DFT code", "energy_above_hull_meV_per_atom": 2, "magnetic_order": "ferromagnetic", "kind_of_order_is_decided_in_this_method": false}, "notes_on_the_results": {"notes": ["The remaining notes are on the crystal's structure and ground state.", "The magnetic order is undecided, since the lowest states are too close to rank with confidence.", "The magnetic order is in doubt, since the runs that ranked the orders may have filled the orbitals differently."]}, "run_times": {"this_property": ["Our DFT code, r²SCAN+rVV10 single point with Bader charges (8 atoms, 200 k-points, spin-polarised): 62 s on 16 vCPUs (Intel Xeon)."]}}